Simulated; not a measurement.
{"formula": "MnCo3Zn2", "space_group": "Cmmm", "property": "orbital make-up of the electronic states", "method": {"name": "r²SCAN, with Löwdin's projections of the states", "program": "our DFT code", "known_error": "In our tests on 61 crystals, our DFT code and VASP agreed within 0.05 eV on a centre and 1 point on a share nine times in ten, but another choice of orbitals often changes a share by 10 to 60% of itself, and typically moves a centre by 0.1 eV, or by 0.3 for an early metal's d and 0.7 for a metal's p."}, "notes": ["Our DFT code projects the states on free atoms' orbitals, made orthogonal by Löwdin's method, and our own script averages over energy, so counts and shares are approximate.", "A shell's centre is the mean energy of the middle 80% of its filled states, over all its element's atoms, and its marks are the means around their 10% and 90% points. Its count includes its share of the bonds, so a formally empty shell has one too.", "In our tests against measurement (in arXiv:1505.05245 and arXiv:2007.11150), r²SCAN put the d states of Zn and Cd 1.6 to 3.2 eV too high.", "Energies are from the Fermi level, and states are counted down to −12 eV, or −17 for Zn 3d. A shell may have gaps between its marks, so its centre is a mean and needn't be a level. Weight in a distant band can pull a mark far out, and the centre too.", "Densities of states are of both spins, and are converged to about 5%, except beside narrow peaks and in dips. Those at the Fermi level are averaged over about 0.1 eV, so beside a steep edge they take in its tail.", "The rest of the states lies in shells that aren't named, such as most elements' outer s, or in no orbital, as between the atoms. Most metals' empty p shells aren't projected on, so their neighbours' counts and shares take in part of that weight.", "The remaining notes are on the crystal's structure and ground state.", "r²SCAN puts the magnetic metals Cr, Fe and Co too low in energy beside many of their compounds, so one that has been made can seem unstable, most of all where that element is among its competing phases.", "r²SCAN can give a metal moments that are too large, or that the real one lacks, and can choose the wrong order."], "values": {"filled_shells": {"Mn 3d": {"electrons_per_atom": 5.8, "centre_eV": -2.09, "lower_mark_eV": -4.1, "upper_mark_eV": -0.7}, "Co 3d": {"electrons_per_atom": 8.0, "centre_eV": -2.04, "lower_mark_eV": -3.9, "upper_mark_eV": -0.5}, "Zn 3d": {"electrons_per_atom": 9.9, "centre_eV": -7.36, "lower_mark_eV": -7.8, "upper_mark_eV": -6.8}}, "states_at_the_fermi_level_per_eV_per_atom": 0.67, "mean_states_per_eV_per_atom_in_ranges_from_the_fermi_level": {"−1.5 to 0 eV": 1.34, "−0.3 to 0 eV": 0.84, "0 to 0.3 eV": 0.6, "0 to 1.5 eV": 0.48}, "shares_at_the_fermi_level_percent": {"Co 3d": 70, "Mn 3d": 9, "Zn 3d": 1, "the rest": 19}, "states_at_the_fermi_level_per_eV_per_atom_of_its_element": {"Mn 3d": 0.38, "Co 3d": 0.95, "Zn 3d": 0.023}}, "structure": {"cell": {"a": 4.141, "b": 12.408, "c": 5.54}, "sites": [["Mn", "4i", 0, 0.1651, 0], ["Co", "4k", 0, 0, 0.2589], ["Co", "8n", 0, 0.3325, 0.2482], ["Zn", "2b", 0.5, 0, 0], ["Zn", "2c", 0.5, 0, 0.5], ["Zn", "4j", 0, 0.1678, 0.5]], "relaxed_in": "r²SCAN", "starting_structure": "a calculated one from the Alexandria database"}, "ground_state": {"method": "r²SCAN", "program": "our DFT code", "energy_above_hull_meV_per_atom": 139, "magnetic_order": "ferromagnetic"}, "notes_on_the_results": {"notes": ["Within 1.5 eV of the Fermi level the density of states, per eV and atom and averaged over about 0.1 eV, is highest (1.97) at the lower end of that range. Within 1.5 eV of the Fermi level it is lowest (0.26) at +1.20 eV."]}, "run_times": {"this_property": ["Our DFT code, r²SCAN single point with density of states (12 atoms, 567 k-points, 3,468-point k-mesh for the density of states, spin-polarised): 3.1 min on 16 vCPUs (Intel Xeon)."]}}